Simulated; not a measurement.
{"formula": "V4ZnC3", "space_group": "P6_3/mmc", "property": "orbital make-up of the electronic states", "method": {"name": "r²SCAN, with Löwdin's projections of the states", "program": "our DFT code", "known_error": "In our tests on 61 crystals, our DFT code and VASP agreed within 0.05 eV on a centre and 1 point on a share nine times in ten, but another choice of orbitals often changes a share by 10 to 60% of itself, and typically moves a centre by 0.1 eV, or by 0.3 for an early metal's d and 0.7 for a metal's p."}, "notes": ["Our DFT code projects the states on free atoms' orbitals, made orthogonal by Löwdin's method, and our own script averages over energy, so counts and shares are approximate.", "A shell's centre is the mean energy of the middle 80% of its filled states, over all its element's atoms, and its marks are the means around their 10% and 90% points. Its count includes its share of the bonds, so a formally empty shell has one too.", "In our tests against measurement (in arXiv:1505.05245 and arXiv:2007.11150), r²SCAN put the d states of Zn and Cd 1.6 to 3.2 eV too high.", "Energies are from the Fermi level, and states are counted down to −17 eV. A shell may have gaps between its marks, so its centre is a mean and needn't be a level. Weight in a distant band can pull a mark far out, and the centre too.", "Densities of states are of both spins, and are converged to about 5%, except beside narrow peaks and in dips. Those at the Fermi level are averaged over about 0.1 eV, so beside a steep edge they take in its tail.", "The rest of the states lies in shells that aren't named, such as most elements' outer s, or in no orbital, as between the atoms. Most metals' empty p shells aren't projected on, so their neighbours' counts and shares take in part of that weight."], "structure": {"cell": {"a": 2.908, "c": 22.619}, "sites": [["V", "4e", 0, 0, 0.1547], ["V", "4f", "1/3", "2/3", 0.0544], ["Zn", "2c", "1/3", "2/3", 0.25], ["C", "2a", 0, 0, 0], ["C", "4f", "1/3", "2/3", 0.6089]], "relaxed_in": "r²SCAN", "starting_structure": "a calculated one from the Open Quantum Materials Database"}, "values": {"filled_shells": {"V 3d": {"electrons_per_atom": 3.9, "centre_eV": -2.91, "lower_mark_eV": -7.4, "upper_mark_eV": -0.3}, "Zn 3d": {"electrons_per_atom": 10.0, "centre_eV": -6.77, "lower_mark_eV": -7.1, "upper_mark_eV": -6.4}, "C 2p": {"electrons_per_atom": 3.3, "centre_eV": -4.44, "lower_mark_eV": -6.3, "upper_mark_eV": -2.4}}, "states_at_the_fermi_level_per_eV_per_atom": 0.41, "mean_states_per_eV_per_atom_in_ranges_from_the_fermi_level": {"−1.5 to 0 eV": 0.57, "−0.3 to 0 eV": 0.76, "0 to 0.3 eV": 0.32, "0 to 1.5 eV": 0.68}, "shares_at_the_fermi_level_percent": {"V 3d": 86, "C 2p": 4, "Zn 3d": 1, "the rest": 9}, "states_at_the_fermi_level_per_eV_per_atom_of_its_element": {"V 3d": 0.7, "Zn 3d": 0.025, "C 2p": 0.045}}, "ground_state": {"method": "r²SCAN", "program": "our DFT code", "energy_above_hull_meV_per_atom": 47, "magnetic_order": "none"}, "notes_on_the_results": {"notes": ["Within 1.5 eV of the Fermi level the density of states, per eV and atom and averaged over about 0.1 eV, is highest (1.65) at +1.35 eV. Within 1.5 eV of the Fermi level it is lowest (0.30) at +0.25 eV."]}, "run_times": {"this_property": ["Our DFT code, r²SCAN single point with density of states (16 atoms, 588 k-points, 2,028-point k-mesh for the density of states): 22 s on 16 vCPUs (AMD EPYC)."]}}